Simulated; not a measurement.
{"formula": "Ca7H12Cl2", "space_group": "P-6", "property": "relaxed structure and formation energy", "method": {"name": "r²SCAN", "program": "dft", "known_error": "On compounds other than oxides and halides in our tests, it missed measured formation enthalpies by 0.06 eV per atom and volumes by 1.6% on average. Its competing phases and elements may have used one too. Put on one zero, their energies agreed within 0.13 meV per atom in nine of ten, but about one magnetic run in fifty ended in another state."}, "notes": ["A learned potential took the relaxation's first steps, and DFT finished it. No distortion of lower symmetry was looked for, except any that an order of spins or orbitals brings, so the crystal may be unstable against one.", "The hull is built from a list of measured and predicted phases of these elements, in the same method. Most of those were relaxed by a learned potential and then loosely by DFT, which in a few left the potential's cell as it was.", "The formation energy leaves out zero-point energy, which matters with so much hydrogen.", "A label such as Ca1 counts that element's sites, in the structure's order.", "The formation energy is relative to fcc Ca, H₂ molecules and Cl₂ molecules.", "Our list of phases has no other structure of this formula, so none was compared.", "The gap in r²SCAN is typically 20 to 30% too narrow, by our tests."], "structure": {"cell": {"a": 9.296, "c": 3.664}, "sites": [["Ca", "1a", 0, 0, 0], ["Ca", "3j", 0.4112, 0.1054, 0], ["Ca", "3k", 0.1149, 0.7181, 0.5], ["H", "3j", 0.1174, 0.2752, 0], ["H", "3j", 0.4232, 0.3647, 0], ["H", "3k", 0.0476, 0.4386, 0.5], ["H", "3k", 0.2152, 0.1144, 0.5], ["Cl", "1c", "1/3", "2/3", 0], ["Cl", "1f", "2/3", "1/3", 0.5]], "relaxed_in": "r²SCAN", "before_relaxation": {"source": "a calculated one from the Materials Project", "space_group": "P-6", "cell": {"a": 9.315, "c": 3.672}, "sites": [["Ca", "1a", 0, 0, 0], ["Ca", "3j", 0.411, 0.1052, 0], ["Ca", "3k", 0.1147, 0.718, 0.5], ["H", "3j", 0.1179, 0.2753, 0], ["H", "3j", 0.4234, 0.3646, 0], ["H", "3k", 0.0479, 0.4388, 0.5], ["H", "3k", 0.2152, 0.1134, 0.5], ["Cl", "1c", "1/3", "2/3", 0], ["Cl", "1f", "2/3", "1/3", 0.5]]}}, "values": {"formation_energy_eV_per_atom": -0.985, "energy_above_hull_meV_per_atom": 0, "cohesive_energy_eV_per_atom": 3.14, "band_gap_eV": 4.25, "gap_is_direct": false, "least_direct_gap_eV": 4.32, "density_g_per_cm3": 2.2, "volume_Å3_per_atom": 13.06, "magnetic_order": "none", "dimensions_of_bonding": 3, "is_polar": false, "nearest_neighbours_Å": {"Ca–H": 2.22, "Ca–Cl": 2.91}, "neighbours": {"Ca1": "9 H (3 at 2.22 and 6 at 2.52 Å) [CaH₉ tricapped trigonal prism]", "Ca2": "7 H at 2.23 to 2.61 Å and 2 Cl at 2.91 Å (Cl–Ca–Cl 78°)", "Ca3": "7 H at 2.29 to 2.40 Å and 2 Cl at 2.95 Å (Cl–Ca–Cl 77°)", "H1": "4 Ca (1 at 2.22, 1 at 2.23 and 2 at 2.29 Å)", "H2": "4 Ca (1 at 2.33 and 3 at 2.36 Å)", "H3": "4 Ca (2 at 2.27, 1 at 2.35 and 1 at 2.40 Å)", "H4": "5 Ca (1 at 2.38, 2 at 2.52 and 2 at 2.61 Å)", "Cl1": "6 Ca at 2.95 Å", "Cl2": "6 Ca at 2.91 Å"}, "shortest_distances_of_other_pairs_Å": {"Ca–Ca": 3.44}, "lowest_mixture_of_other_formulas": [{"formula": "CaH2", "space_group": "Pnma", "share_of_atoms": 0.714, "formation_energy_eV_per_atom": -0.673, "structure_is_from": "the Materials Project"}, {"formula": "CaHCl", "space_group": "P4/nmm", "share_of_atoms": 0.286, "formation_energy_eV_per_atom": -1.748, "structure_is_from": "the Materials Project"}], "energy_above_that_mixture_meV_per_atom": -6}, "notes_on_the_results": {"notes": ["Through its 9 H, Ca1 shares faces with 5 Ca, edges with 6 Ca, and corners with 6 Ca. Through its 7 H and 2 Cl, Ca2 shares faces with 5 Ca, edges with 6 Ca, and corners with 6 Ca. Through its 7 H and 2 Cl, Ca3 shares faces with 4 Ca, edges with 8 Ca, and corners with 4 Ca.", "The relaxed crystal is itself among the listed phases, one from the Materials Project, and the Materials Project or the COD lists a sample in its space group.", "No moments survive from a start with parallel spins.", "The band gap is indirect, from M to H. The least direct gap lies at a point near k = (0.27, 0, 0). Here k is in the reciprocal axes of the conventional cell."]}, "run_times": {"relaxation_and_ground_state": ["r²SCAN single point, 2 runs (21 atoms): 16 s (160 k-points) and 24 s (63 k-points, spin-polarised) on 4 vCPUs (AMD EPYC).", "r²SCAN relaxation (21 atoms, 63 k-points, 5 steps): 5 s on 16 vCPUs (AMD EPYC).", "r²SCAN single point with band energies, 2 runs (21 atoms, 63 k-points): 7 s (bands at 61 k-points) and 12 s (bands at 63 k-points) on 16 vCPUs (AMD EPYC).", "Together these used 9.1 vCPU-minutes."]}}